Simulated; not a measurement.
{"what": "The passage of one Cl atom through monolayer 1H-WS₂ with two S vacancies, one in each face and as close as they can be.", "series": ["Non-metal atoms through monolayer 1H-WS₂ with two S vacancies, one in each face and as close as they can be (the atom changes)", "Cl atoms through openings in monolayer 1H-WS₂ (the opening changes)", "Cl atoms through sheets with two chalcogen vacancies, one in each face and as close as they can be (the sheet changes)"], "method": "Plane-wave PAW DFT in VASP 6.6.1, with Gaussian smearing of 0.01 eV, and a correction of the energy for the cell's dipole. Structures, and every value that names no other method, are from r²SCAN+rVV10 on Γ alone, at its own lattice constant. Structures, paths and vibrations are on quicker settings (450 eV, coarser grids and softer datasets), and the values under energies are single points at 500 eV. At each minimum and top the next lower total moment was tried too. So was the next higher, if the free guest and the empty sheet have that much, if moments were opposed, or if the gap for turning a spin was under 1.2 eV. Where a low-lying state had two or more unpaired electrons on separate atoms, one start with those opposed was tried as well. The values of HSE06+D3(BJ), rev-vdW-DF2, RPBE+D3(0) are single points at those structures, from r²SCAN+rVV10's lowest spin state and any of another total within 0.4 eV, and not their own minima or saddles. D3 is added by the library dftd3, with no three-body term. Each value under energies includes the change that r²SCAN+rVV10 gave on a shifted 2×2 k-mesh. The periodic cell is neutral, with one guest, and the sheet free-standing, with no substrate or field. Spin is collinear, with no spin–orbit coupling. Energies are static, with no zero-point or thermal terms, except where they say so.", "search": "The learned potential PET-MAD-S 1.6 proposed the structures: it dropped the atom on up to ten spots of each face (or of one, where they're alike) and put it at 16 random places in the sheet, all within 2.4 Å of the defect's middle, and relaxed 4 ways through, of which 1 had its minima relaxed in DFT. The minima and tops given here were then relaxed in r²SCAN+rVV10, with every atom free and the cell fixed, by our own optimiser. A hop's images were roughly relaxed across it, each with a spring to its proposed place, and its saddle was then converged with no spring. A saddle's order was tested only in the guest's own vibrations. The atom was also dropped into the widest channel in r²SCAN+rVV10 itself, and straight over the potential's best landing if that lay within the sheet and no other drop had reached it. The path is the lowest over all those hops, which may be joined through copies by symmetry. Hops that looked far lower than the highest weren't climbed. No path was tried on which the atom stays behind in place of one of the sheet's, or carries one away, so a lower route may exist.", "lab_check": "This kind missed its only measured barrier: r²SCAN+rVV10 gives 4.2 eV for H through flat graphene, four times the 1.0 eV that one lab infers for it (Sun et al., arXiv:1912.09220), perhaps of another process. H's binding to graphene is within 3% of a value inferred from its lifetime on graphite, and Si's bond in graphene's vacancy within 4% of its imaged length. Six of seven observed sites or moments are right. The exception is H on h-BN, which is seen on B in a thin film, and here rests unbonded. Nothing is checked for the chalcogenides, or for a barrier at a defect.", "known_errors": "The search can miss a lower path or minimum. Two random cases that were searched again, harder and from another seed, gave the same within 1 meV, which is too few to say how often. The cell's size is still untested for atoms. The other functionals are at the main one's lattice constant, so part of their spread is strain. In graphene and h-BN, RPBE gains about 0.8 eV for each Å by which the sheet's bonds lengthen in all, which can be most of a low barrier, and rev-vdW-DF2 a third of that. ", "definitions": "A minimum counts if the guest has pulled none of the sheet's atoms from its place and lies within 3.2 Å of the defect's axis, or else only where no other was found. A landing is the lowest such one that an atom dropped from that side relaxed into, which can lie within the sheet, or any lower one on the paths at over 2.1 Å from the middle on that side, if the way from there has the same top. A barrier is the path's top over that landing, so it leaves out the energy to get away again afterwards. The binding energy is the free atom's and the empty sheet's, less that of the deepest minimum that counts, which needn't lie on the path. A height is over the sheet's middle plane, as that lies about the atom.", "empty_sheet": {"cell": "W27S52", "lattice_constant_A": 3.175, "faces_are_alike": true, "widest_straight_channel_radius_to_the_nuclei_A": 1.74, "cell_moment_muB": 0, "gap_between_the_cells_levels_at_Γ_eV": {"r²SCAN+rVV10": 1.37, "HSE06+D3(BJ)": 1.82}, "about": "It was relaxed from the lowest form that an earlier search, in our DFT code, had found from starts near the plain cut. One whose atoms have hopped to other sites could be lower.", "largest_move_as_the_opening_relaxed_A": 0.2}, "free_atom_moment_muB": {"r²SCAN+rVV10": 1.0, "HSE06+D3(BJ)": 1.0, "rev-vdW-DF2": 1.0, "RPBE+D3(0)": 1.0}, "outcome": "In r²SCAN+rVV10 the top lies 0.7 eV over the free atom, so a landed atom leaves the sheet more easily than it passes, unless leaving has as high a barrier, which wasn't calculated.", "energies": {"barrier_from_above_eV": {"r²SCAN+rVV10": 3.97, "HSE06+D3(BJ)": 3.78, "rev-vdW-DF2": 3.93, "RPBE+D3(0)": 3.96}, "binding_energy_eV": {"r²SCAN+rVV10": 3.27, "HSE06+D3(BJ)": 3.59, "rev-vdW-DF2": 3.24, "RPBE+D3(0)": 2.85}, "top_over_the_free_atom_eV": {"r²SCAN+rVV10": 0.7, "HSE06+D3(BJ)": 0.19, "rev-vdW-DF2": 0.68, "RPBE+D3(0)": 1.11}, "deepest_minimum_over_half_a_molecule_of_Cl₂_eV": {"r²SCAN+rVV10": -1.98, "HSE06+D3(BJ)": -2.27, "rev-vdW-DF2": -1.83, "RPBE+D3(0)": -1.55}, "top_over_half_a_molecule_of_Cl₂_eV": {"r²SCAN+rVV10": 1.99, "HSE06+D3(BJ)": 1.5, "rev-vdW-DF2": 2.1, "RPBE+D3(0)": 2.41}, "deepest_minimum_over_an_adatom_on_the_perfect_sheet_eV": {"r²SCAN+rVV10": -2.47, "HSE06+D3(BJ)": -2.82, "rev-vdW-DF2": -2.28, "RPBE+D3(0)": -2.0}, "top_over_an_adatom_on_the_perfect_sheet_eV": {"r²SCAN+rVV10": 1.49, "HSE06+D3(BJ)": 0.95, "rev-vdW-DF2": 1.65, "RPBE+D3(0)": 1.95}}, "agreement": {"barrier_from_above": "The 4 functionals span 0.19 eV (5% of r²SCAN+rVV10's value), and agree on the sign.", "binding_energy": "The 4 functionals span 0.74 eV (23% of r²SCAN+rVV10's value), and agree on the sign.", "top_over_the_free_atom": "The 4 functionals span 0.92 eV (131% of r²SCAN+rVV10's value), and agree on the sign."}, "the_guest's_vibrations_per_cm": {"about": "Harmonic, and negative where imaginary. The sheet is held still, so the top's lowest, which is taken as the one along the path, can be real. Those under about 100, or 200 for H, are within the noise.", "at_the_landing_from_above": [275, 279, 285], "at_the_top": [24, 403, 508]}, "what_zero_point_energy_would_add_to_the_barrier_eV": 0.0, "rates": {"about": "Passages a second of an atom at the upper landing, by harmonic transition-state theory with no tunnelling: the prefactor times exp(−barrier/kT). The prefactor has only the guest's own vibrations and zero-point energy, with the sheet held still and soft or imaginary modes taken as at least 50 cm⁻¹, so it's rough, by a factor of ten or more. It leaves out getting away on the far side, and the atom's leaving, pairing or etching the sheet by easier ways.", "at_25_C": {"log10_of_the_prefactor_per_s": 12.4, "log10_of_the_rate_per_s": {"r²SCAN+rVV10": -54.7, "HSE06+D3(BJ)": -51.5, "rev-vdW-DF2": -54.0, "RPBE+D3(0)": -54.5}, "spread_in_decades": 3.2}, "at_400_C": {"log10_of_the_prefactor_per_s": 12.5, "log10_of_the_rate_per_s": {"r²SCAN+rVV10": -17.2, "HSE06+D3(BJ)": -15.8, "rev-vdW-DF2": -16.9, "RPBE+D3(0)": -17.2}, "spread_in_decades": 1.4}}, "landing_from_above": {"height_A": 1.74, "nearest_neighbours_A": {"W": [2.44, 2.44, 2.44]}, "moment_in_the_guest's_paw_sphere_muB": 0.0, "guest_bader_charge_e": -0.53, "largest_move_of_a_sheet_atom_A": 0.22, "cell_moment_muB": {"r²SCAN+rVV10": 1.0, "HSE06+D3(BJ)": 1.0, "rev-vdW-DF2": 1.0, "RPBE+D3(0)": 1.0}, "gap_between_the_cells_levels_at_Γ_eV": {"r²SCAN+rVV10": 0.58, "HSE06+D3(BJ)": 1.04}}, "top_of_the_path": {"height_A": 0.02, "nearest_neighbours_A": {"W": [2.2, 2.25, 2.25]}, "moment_in_the_guest's_paw_sphere_muB": 0.01, "guest_bader_charge_e": -0.74, "largest_move_of_a_sheet_atom_A": 0.63, "sheet_bonds_opened": ["W–W from 2.83 to 3.89 Å", "W–W from 2.83 to 3.81 Å", "W–W from 2.83 to 3.89 Å"], "cell_moment_muB": {"r²SCAN+rVV10": 1.0, "HSE06+D3(BJ)": 1.0, "rev-vdW-DF2": 1.0, "RPBE+D3(0)": 1.0}, "largest_opposed_moments_in_the_atoms'_spheres_muB": {"r²SCAN+rVV10": [0.6, -0.47], "HSE06+D3(BJ)": [0.72, -0.67], "rev-vdW-DF2": [0.41, -0.16], "RPBE+D3(0)": [0.47, -0.24]}, "gap_between_the_cells_levels_at_Γ_eV": {"r²SCAN+rVV10": 0.76, "HSE06+D3(BJ)": 1.3}, "energy_of_deforming_the_sheet_alone_eV": 4.74}, "path": {"about": "From above to below, in r²SCAN+rVV10 on the quicker settings and the coarser mesh. Energies count from the landing from above, and the images' include the smearing's entropy. Images are only roughly relaxed, on springs, and can lie a few per cent over a saddle. Of two humps in a hop that mirror each other only one was climbed.", "steps": [{"minimum_eV": 0.0, "height_A": 1.74, "nearest_neighbours_A": {"W": [2.44, 2.44, 2.44]}}, {"hop": "climbed", "top_eV": 3.77, "images_height_A": [1.74, 1.36, 0.97, 0.51, 0.02, -0.51, -0.95, -1.35, -1.75], "images_eV": [0.0, 0.55, 2.0, 3.51, 3.77, 3.51, 2.01, 0.55, 0.0], "images_cell_moment_muB": [1.0, 1.0, 1.0, 1.0, 1.0, 1.0, 1.0, 1.0, 1.0]}, {"minimum_eV": 0.0, "height_A": -1.74, "nearest_neighbours_A": {"W": [2.44, 2.44, 2.44]}}], "crosses_this_far_from_the_axis_A": 0.1}, "structures": {"about": "Cartesian positions in Å, from r²SCAN+rVV10, of the guest and then of 24 of the sheet's atoms about its way.", "cell": [[14.286, 8.248, 0.0], [-14.286, 8.248, 0.0], [0.0, 0.0, 17.0]], "empty": ["W 3.12 -1.80 0.00", "W 1.42 0.82 0.00", "S 3.06 0.02 1.55", "S 3.06 0.02 -1.55", "W 4.72 0.92 0.00", "W -1.42 0.82 0.00", "W -3.15 3.63 0.00", "S -1.54 2.64 1.55", "S -1.54 2.64 -1.55", "W 0.00 3.61 0.00", "S 1.54 2.64 1.55", "S 1.54 2.64 -1.55", "W 3.15 3.63 0.00", "W -1.56 -4.54 0.00", "W -3.12 -1.80 0.00", "S -1.51 -2.66 1.55", "S -1.51 -2.66 -1.55", "W 1.56 -4.54 0.00", "W 0.00 -1.64 0.00", "S 1.51 -2.66 1.55", "S 1.51 -2.66 -1.55", "W -4.72 0.92 0.00", "S -3.06 0.02 1.55", "S -3.06 0.02 -1.55"], "landing_from_above": ["Cl -0.02 0.01 1.79", "W 3.16 -1.82 0.04", "W 1.53 0.81 0.08", "S 3.18 0.01 1.60", "S 3.08 -0.01 -1.53", "W 4.74 0.91 0.00", "W -1.57 0.91 0.13", "W -3.17 3.66 0.01", "S -1.61 2.78 1.62", "S -1.56 2.65 -1.51", "W -0.01 3.62 0.03", "S 1.59 2.72 1.58", "S 1.53 2.62 -1.51", "W 3.16 3.64 0.00", "W -1.57 -4.56 0.00", "W -3.14 -1.80 0.03", "S -1.56 -2.74 1.58", "S -1.50 -2.64 -1.51", "W 1.58 -4.56 0.00", "W 0.07 -1.73 0.08", "S 1.58 -2.76 1.61", "S 1.55 -2.66 -1.53", "W -4.75 0.92 0.01", "S -3.21 0.01 1.62", "S -3.08 0.03 -1.51"], "top_of_the_path": ["Cl -0.06 0.03 0.02", "W 3.16 -1.83 0.00", "W 1.92 1.09 0.00", "S 3.24 -0.02 1.61", "S 3.24 -0.02 -1.61", "W 4.82 0.89 0.00", "W -1.97 1.13 0.01", "W -3.19 3.74 0.00", "S -1.62 2.83 1.61", "S -1.62 2.82 -1.60", "W 0.00 3.64 0.00", "S 1.61 2.80 1.61", "S 1.61 2.80 -1.61", "W 3.18 3.71 0.00", "W -1.62 -4.61 0.00", "W -3.16 -1.82 0.00", "S -1.62 -2.79 1.61", "S -1.62 -2.79 -1.61", "W 1.64 -4.62 0.00", "W 0.02 -2.21 0.00", "S 1.64 -2.80 1.61", "S 1.64 -2.80 -1.61", "W -4.84 0.89 0.00", "S -3.26 -0.01 1.61", "S -3.25 -0.01 -1.60"]}, "run_times": ["r²SCAN+rVV10 relaxations of the perfect sheet's unit in VASP, at eight lattice constants (3 atoms): 508 s on 32 vCPUs (AMD EPYC).", "r²SCAN+rVV10 relaxation in VASP, with any trials of other spin states, 6 runs (79 to 80 atoms): 313 to 8,476 s each on 32 vCPUs (AMD EPYC, Intel Xeon).", "a search for resting places and paths, by the learned potential PET-MAD-S 1.6 (80 atoms): 509 s on 8 vCPUs (Intel Xeon).", "r²SCAN+rVV10 relaxation of one image across its path, in VASP, 7 runs (80 atoms): 2,022 to 7,780 s each on 16 vCPUs (AMD EPYC).", "r²SCAN+rVV10 search for a saddle in VASP, with the guest's vibrations and any trials of other spin states there (80 atoms): 7,140 s on 32 vCPUs (AMD EPYC).", "single points in VASP, with any trials of other spin states, by r²SCAN+rVV10, rev-vdW-DF2, RPBE+D3(0), 3 runs (79 to 80 atoms): 3,102 to 9,962 s each on 16 vCPUs (AMD EPYC).", "single points in VASP, with any trials of other spin states, by r²SCAN+rVV10, HSE06+D3(BJ), 3 runs (79 to 80 atoms): 2,328 to 11,750 s each on 32 vCPUs (AMD EPYC).", "single points in VASP, with any trials of other spin states, by r²SCAN+rVV10 (79 atoms): 13,181 s on 16 vCPUs (AMD EPYC).", "the guest's vibrations by finite differences, in r²SCAN+rVV10, in VASP (80 atoms): 3,807 s on 16 vCPUs (AMD EPYC).", "single points in VASP, with any trials of other spin states, by r²SCAN+rVV10, rev-vdW-DF2, RPBE+D3(0), 2 runs (1 to 2 atoms): 304 to 920 s each on 8 vCPUs (AMD EPYC).", "single points in VASP, with any trials of other spin states, by r²SCAN+rVV10, HSE06+D3(BJ), 2 runs (1 to 2 atoms): 322 to 551 s each on 8 vCPUs (AMD EPYC, Intel Xeon).", "single points in VASP, with any trials of other spin states, by r²SCAN+rVV10 (1 atoms): 139 s on 8 vCPUs (AMD EPYC).", "r²SCAN+rVV10 relaxation in VASP, with any trials of other spin states (2 atoms): 203 s on 8 vCPUs (Intel Xeon)."]}